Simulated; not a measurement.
{"formula": "Fr2SrTa2O7", "space_group": "I4/mmm", "property": "refractive index and optical absorption", "method": {"name": "r²SCAN by independent particles, moved to HSE06's gap, without excitons, local fields, phonons or spin–orbit coupling", "program": "dft", "known_error": "In our tests on 54 crystals with direct gaps over 1.2 eV, it missed the refractive index measured below the gap by 3% on average, while Abbe numbers were about a quarter too high, and absorption near the edge was often only half the measured."}, "notes": ["The onsets share the error of HSE06's gap. In our tests on 25 oxides of early transition metals to which it gave 2 to 4 eV, HSE06 missed the measured gap, mostly an edge of absorption, by 0.4 eV on average, and was usually too wide.", "The remaining notes are on the crystal's structure and ground state.", "Nearly all the compounds of Fr from which the hull is built are copies of like elements' compounds, so a missing competing phase is likelier than usual.", "The gap in r²SCAN is typically 20 to 30% too narrow, by our tests."], "caution": "Some of these results are doubtful; see the notes after them.", "values": {"refractive_index_at_long_wavelengths": 1.99, "electronic_permittivity": 3.96, "refractive_index_at_589_nm": 2.03, "refractive_index_at_589_nm_by_polarisation": {"across c": 2.02, "along c": 2.06}, "birefringence_at_long_wavelengths": 0.041, "birefringence_at_589_nm": 0.041, "abbe_number": 33, "onset_of_direct_absorption_at_1_per_μm_eV": 4.69, "onset_above_band_gap_eV": 1.13, "onset_of_direct_absorption_at_10_per_μm_eV": 5.29, "direct_absorption_at_589_nm_per_μm": 0, "efficiency_of_an_ideal_solar_cell_0.5_μm_thick_by_direct_absorption_percent": 0.0}, "structure": {"cell": {"a": 4.017, "c": 25.397}, "sites": [["Fr", "4e", 0, 0, 0.1875], ["Sr", "2a", 0, 0, 0], ["Ta", "4e", 0, 0, 0.4181], ["O", "2b", 0, 0, 0.5], ["O", "4e", 0, 0, 0.3451], ["O", "8g", 0, 0.5, 0.0746]], "relaxed_in": "r²SCAN", "starting_structure": "a guess, made by putting other elements into another crystal's structure, with its cell estimated from like compounds, by learned potentials and a fit to DFT's volumes"}, "ground_state": {"method": "r²SCAN", "program": "dft", "energy_above_hull_meV_per_atom": 0, "magnetic_order": "none"}, "notes_on_the_results": {"notes": ["Every transition is moved up by 0.99 eV, which makes the least direct gap 4.19 eV, as in HSE06. The band gap in HSE06 is 3.56 eV, and without phonons nothing is absorbed between the two.", "The transition across r²SCAN's least direct gap, at Γ, is weak: its Kane energy 2|p|²/m is 0.08 eV, as a mean over polarisations (0.12 across c and 0.00 along c). That is summed over the 2 transitions within about 0.03 eV of the lowest. The first transition at that point whose mean Kane energy is 1 eV or more lies 0.51 eV higher.", "Direct absorption that is under 1 per μm, but can still matter in a thick piece, begins at the least direct gap of 4.19 eV.", "Some polarisation reaches 1 per μm at 4.68 eV, and at 5.69 eV all of them do, a spread of 1.01 eV. By axis, it is first reached at 4.68 eV across c and 5.69 eV along c.", "Up to 11 eV, the mean ε₂, smoothed by 0.1 eV, has a peak of 5.6 at 7.5 eV.", "Spin–orbit coupling, which is left out, narrows the least direct gap by 0.11 eV, and may move the onsets by as much."]}, "run_times": {"this_property": ["HSE06 single point with band energies (12 atoms, 49 k-points, bands at 4 k-points): 25 s on 16 vCPUs (Intel Xeon).", "r²SCAN single point with independent-particle optics, 2 runs (12 atoms, 100 k-points): 22 s (1 k-point for the optics, 36 empty bands) and 5.2 min (57 empty bands, k·p interpolation between the k-points) on 4 vCPUs (Intel Xeon).", "Together these used 29 vCPU-minutes."]}}